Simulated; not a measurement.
{"formula": "CuGaCrSe4", "space_group": "P4_122", "property": "band gap", "method": {"name": "HSE06, without phonons or spin–orbit coupling", "program": "dft", "known_error": "In our tests HSE06 left no gap in two magnets that are measured to have one of about 1 eV or more."}, "notes": ["The calculation keeps the crystal's symmetry, so it could miss a gap that needs orbitals or charges to order, or atoms to pair.", "The remaining notes are on the crystal's structure and ground state.", "Without a U, r²SCAN can turn an insulating sulfide or selenide with moments into a metal, as r²SCAN did GaV₄S₈ in our tests, though most such metals had no gap in HSE06 either.", "r²SCAN can give a metal moments that are too large, or that the real one lacks, and can choose the wrong order."], "caution": "The crystal's structure or ground state is in some doubt; see the notes after the results.", "values": {"band_gap_eV": 0.0}, "structure": {"cell": {"a": 7.414, "c": 10.466}, "sites": [["Cu", "4c", 0.2493, 0.2493, 0.375], ["Ga", "4a", 0, 0.2489, 0], ["Cr", "4b", 0.5, 0.2542, 0], ["Se", "8d", 0.0164, 0.2563, 0.7537], ["Se", "8d", 0.2551, 0.4897, 0.9912]], "relaxed_in": "r²SCAN", "starting_structure": "a calculated one from the Open Quantum Materials Database"}, "ground_state": {"method": "r²SCAN", "program": "dft", "energy_above_hull_meV_per_atom": 84, "band_gap_eV": 0.0, "magnetic_order": "ferromagnetic", "kind_of_order_is_decided_in_this_method": false}, "notes_on_the_results": {"notes": ["Neither spin has a gap at the Fermi level in HSE06.", "The remaining notes are on the crystal's structure and ground state.", "The magnetic order is undecided, since the lowest states are too close to rank with confidence.", "The ground state's Fermi level lies about 0.5 eV below a gap of about 0.9 eV, with 4 holes between them for every 28 atoms."]}, "run_times": {"this_property": ["HSE06 single point with band energies, 2 runs (28 atoms, 18 k-points, bands at 9 k-points, spin-polarised): 3.9 to 4.4 min each on 32 vCPUs (Intel Xeon).", "PBEsol+U single point, 6 runs (28 atoms, 4 k-points, spin-polarised): 21 to 42 s each on 4 vCPUs (Intel Xeon), summing to 3.1 min.", "PBEsol+U search for the lowest filling of the orbitals (28 atoms, 4 k-points, spin-polarised, light settings): 49 s on 4 vCPUs (Intel Xeon).", "Together these used 4.7 vCPU-hours."]}}